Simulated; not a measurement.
{"formula": "Fe4Rh3Ir", "space_group": "Pmmm", "property": "Bader charges", "method": {"name": "r²SCAN, with Bader's analysis of the density", "program": "our DFT code", "known_error": "In our tests on over 100 crystals, our DFT code's and VASP's mean charges of an element differed by 0.01 e in the median, and by about 0.3 e at most, in perchlorates, where our DFT code's match a calculation with all the electrons."}, "notes": ["Sites are numbered by element in the order of the structure's list, and are given only where an element's atoms differ by 0.05 e or more.", "A Bader charge is not an oxidation state: in a salt it's usually smaller, and in an alloy it also counts how the atoms share the space.", "Our own script averages the atoms' charges, and gives any maximum of the density on a bond between two like atoms of a non-metal or metalloid to those atoms.", "Electrons between the atoms, as in an electride, count as an atom's unless the density has a maximum there.", "The values leave out spin–orbit coupling.", "The remaining notes are on the crystal's structure and ground state.", "r²SCAN puts the magnetic metals Cr, Fe and Co too low in energy beside many of their compounds, so one that has been made can seem unstable, most of all where that element is among its competing phases.", "The magnetic orders were compared without spin–orbit coupling, which is strong on Rh and Ir, and can change which is lowest.", "r²SCAN can give a metal moments that are too large, or that the real one lacks, and can choose the wrong order."], "caution": "The crystal's structure or ground state is in some doubt; see the notes after the results.", "structure": {"cell": {"a": 2.994, "b": 4.238, "c": 8.479}, "sites": [["Fe", "1a", 0, 0, 0], ["Fe", "1c", 0, 0, 0.5], ["Fe", "2r", 0, 0.5, 0.25], ["Rh", "1f", 0.5, 0.5, 0], ["Rh", "2s", 0.5, 0, 0.248], ["Ir", "1h", 0.5, 0.5, 0.5]], "relaxed_in": "r²SCAN", "starting_structure": "a calculated one from the Alexandria database"}, "values": {"mean_charges_e": {"Fe": 0.71, "Rh": -0.63, "Ir": -0.97}, "charges_of_unlike_sites_e": {"Fe1": 0.68, "Fe2": 0.74, "Fe3": 0.71, "Rh1": -0.67, "Rh2": -0.61}, "mean_basin_volumes_Å3": {"Fe": 10.1, "Rh": 16.3, "Ir": 18.4}}, "ground_state": {"method": "r²SCAN", "program": "our DFT code", "energy_above_hull_meV_per_atom": 11, "magnetic_order": "ferromagnetic"}, "notes_on_the_results": {"notes": ["The remaining notes are on the crystal's structure and ground state.", "The crystal's relaxation moved far from the starting structure."]}, "run_times": {"this_property": ["Our DFT code, r²SCAN single point with Bader charges (8 atoms, 840 k-points, spin-polarised): 36 s on 16 vCPUs (AMD EPYC)."]}}